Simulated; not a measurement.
{"formula": "C14H8N2O8", "space_group": "P-1", "property": "effective masses", "method": {"name": "r²SCAN+rVV10 without spin–orbit coupling or phonons, as the bare bands' conductivity masses, averaged over each edge's carriers at 300 K", "program": "The DFT code and BoltzTraP2 26.3.1", "known_error": "We have no test on crystals of molecules or on bands as narrow as its electrons', whose masses depend strongly on the functional, and whose real carriers often hop as small polarons."}, "notes": ["A carrier's mass is the harmonic mean over directions.", "The distance to the next band is the least at one k-point, among the states within 0.1 eV of the edge.", "Values are capped at 50 mₑ. A heavier mass is only rough, and the interpolation's noise can make it far too light.", "Coordinates of k are in the reciprocal axes of the conventional cell.", "The remaining notes are on the crystal's structure and ground state.", "In a crystal of molecules, the gap in r²SCAN+rVV10 was typically 35 to 45% narrower than by G₀W₀ in our tests."], "structure": {"cell": {"a": 5.089, "b": 5.082, "c": 12.203, "alpha": 90.08, "beta": 98.58, "gamma": 96.98}, "sites": [["C", "2i", 0.0185, 0.1015, 0.3982], ["C", "2i", 0.0792, 0.1665, 0.2853], ["C", "2i", 0.1523, 0.7882, 0.5414], ["C", "2i", 0.1649, 0.8974, 0.4378], ["C", "2i", 0.1913, 0.7929, 0.0816], ["C", "2i", 0.3231, 0.8287, 0.3511], ["C", "2i", 0.3698, 0.9912, 0.1612], ["H", "2i", 0.2112, 0.5232, 0.9734], ["H", "2i", 0.2676, 0.6309, 0.5727], ["H", "2i", 0.375, 0.1868, 0.1241], ["H", "2i", 0.4279, 0.0636, 0.8248], ["O", "2i", 0.0125, 0.6751, 0.7787], ["O", "2i", 0.0515, 0.2453, 0.9207], ["O", "2i", 0.3271, 0.6717, 0.0188], ["O", "2i", 0.4724, 0.6599, 0.3519], ["N", "2i", 0.2684, 1.0024, 0.2649]], "relaxed_in": "r²SCAN+rVV10", "starting_structure": "a measured one from the Crystallography Open Database"}, "values": {"electron_mass_mₑ": 4.8, "electron_masses_by_direction_mₑ": {"along a": 1.9, "at 2° from the normal to the ac plane": 11, "normal to the ab plane": "over 50"}, "electron_density_of_states_mass_mₑ": 5.5, "effective_density_of_conduction_states_at_300_K_per_cm3": 3.2e+20, "conduction_bottom_at": "zone-boundary point k = (−0.5, 0.5, 0.5)", "distance_to_the_next_conduction_band_eV": 1.07, "hole_mass_mₑ": 2.7, "hole_masses_by_direction_mₑ": {"at 4° from [011]": 0.97, "at 4° from the normal to the bc plane": 19, "at 23° from b": "over 50"}, "hole_density_of_states_mass_mₑ": 8.2, "effective_density_of_valence_states_at_300_K_per_cm3": 5.9e+20, "valence_top_at": "zone-boundary point k = (0.5, 0, −0.5)", "distance_to_the_next_valence_band_eV": 0.02}, "ground_state": {"method": "r²SCAN+rVV10", "program": "dft", "energy_above_hull_meV_per_atom": 184, "magnetic_order": "none"}, "notes_on_the_results": {"notes": ["Electrons, whose edge lies at the zone-boundary point k = (−0.5, 0.5, 0.5): 1.85 mₑ along a, 11.3 at 2° from the normal to the ac plane and 500 normal to the ab plane, with a harmonic mean of 4.76. Their density-of-states mass, with all bands and valleys, is 5.47 mₑ. At the edge's own wavevector, the next band lies 1.33 eV higher. Among the states within 0.1 eV of the edge, that vertical distance falls to about 1.07 eV.", "Holes, whose edge lies at the zone-boundary point k = (0.5, 0, −0.5): 0.97 mₑ at 4° from [011], 19.2 at 4° from the normal to the bc plane and 79 at 23° from b, with a harmonic mean of 2.75. Their density-of-states mass, with all bands and valleys, is 8.21 mₑ. At the edge's own wavevector, the next band lies 0.12 eV lower. Among the states within 0.1 eV of the edge, that vertical distance falls to about 0.02 eV.", "The remaining notes are on the crystal's structure and ground state.", "Its volume ends 6% smaller than in the measured structure from which it began. The calculation leaves out thermal and zero-point expansion."]}, "run_times": {"this_property": ["r²SCAN+rVV10 single point with band energies, 5 runs (32 atoms, 32 k-points): from 14 s (bands at 98 k-points) to 25 s (bands at 320 k-points) on 16 vCPUs (Intel Xeon), summing to 1.7 min.", "BoltzTraP2, band interpolation and Boltzmann transport (32 atoms, 5 bands, 639 irreducible k-points): 9 s on 4 vCPUs (AMD EPYC).", "Together these used 28 vCPU-minutes."]}}